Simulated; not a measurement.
{"formula": "Mn2WGa", "space_group": "Fm-3m", "property": "relaxed structure and formation energy", "method": {"name": "r²SCAN", "program": "our DFT code", "known_error": "On magnetic metals in our tests, it missed measured formation enthalpies by 0.08 eV per atom and volumes by 2% on average. Its competing phases and elements may have used any of our builds. Put on one zero, their energies agreed within 0.13 meV per atom in nine of ten, but about one magnetic run in fifty ended in another state."}, "notes": ["A learned potential took the relaxation's first steps, and DFT finished it. No distortion of lower symmetry was looked for, except any that an order of spins or orbitals brings, so the crystal may be unstable against one.", "The values with spin–orbit coupling rest on a further run, with no atom moved and the spins started along c. All the others leave it out. In our tests on six compounds, our DFT code and VASP differed by 0.01 eV per atom on average in the coupling's effect on the formation energy.", "The hull is built from a list of measured and predicted phases of these elements, in the same method. Most of those were relaxed by a learned potential and then loosely by DFT, which in a few left the potential's cell as it was.", "In our tests the cohesive energies of 22 transition metals missed by 0.4 eV per atom on average, and a compound carries its elements' errors in proportion.", "The states at the Fermi level are averaged over about 0.1 eV.", "Our list of phases has no other structure of this formula, so none was compared.", "The magnetic orders were compared without spin–orbit coupling, which is strong on W, and can change which is lowest.", "r²SCAN can give a metal moments that are too large, or that the real one lacks, and can choose the wrong order.", "r²SCAN's large moments on Mn made several metals' volumes over 5% too large in our tests."], "values": {"formation_energy_eV_per_atom": 0.009, "energy_above_hull_meV_per_atom": 154, "cohesive_energy_eV_per_atom": 4.31, "band_gap_eV": 0.0, "states_at_fermi_level_per_eV_per_atom": 0.4, "unenhanced_sommerfeld_coefficient_mJ_per_K2_per_mol_of_atoms": 0.94, "density_g_per_cm3": 10.65, "volume_Å3_per_atom": 14.17, "magnetic_order": "ferrimagnetic", "kind_of_order_is_decided_in_this_method": true, "net_moment_μB_per_formula_unit": 5.28, "formation_energy_with_spin_orbit_eV_per_atom": 0.02, "band_gap_with_spin_orbit_eV": 0.0, "states_at_fermi_level_with_spin_orbit_per_eV_per_atom": 0.41, "dimensions_of_bonding": 3, "is_polar": false, "nearest_neighbours_Å": {"Mn–Ga": 2.64, "Mn–W": 2.64}, "neighbours": {"Mn": "4 Ga at 2.64 Å, 4 W at 2.64 Å and 6 Mn at 3.05 Å", "W": "8 Mn at 2.64 Å and 6 Ga at 3.05 Å", "Ga": "8 Mn at 2.64 Å and 6 W at 3.05 Å"}, "lowest_mixture_of_other_formulas": [{"formula": "Mn3Ga", "space_group": "I4/mmm", "share_of_atoms": 0.5, "formation_energy_eV_per_atom": -0.172, "structure_is_from": "the Materials Project"}, {"formula": "MnGa", "space_group": "P4/mmm", "share_of_atoms": 0.25, "formation_energy_eV_per_atom": -0.236, "structure_is_from": "the Materials Project"}, {"formula": "W", "share_of_atoms": 0.25}], "energy_above_that_mixture_meV_per_atom": 154}, "structure": {"cell": {"a": 6.098}, "sites": [["Mn", "8c", 0.25, 0.25, 0.25], ["W", "4a", 0, 0, 0], ["Ga", "4b", 0.5, 0.5, 0.5]], "relaxed_in": "r²SCAN", "before_relaxation": {"source": "a calculated one from the Open Quantum Materials Database", "space_group": "Fm-3m", "cell": {"a": 5.896}, "sites": [["Mn", "8c", 0.25, 0.25, 0.25], ["W", "4a", 0, 0, 0], ["Ga", "4b", 0.5, 0.5, 0.5]]}}, "notes_on_the_results": {"notes": ["The formation energy is relative to antiferromagnetic δ-Mn (lower in r²SCAN than its usual form), bcc W and α-Ga."]}, "run_times": {"relaxation_and_ground_state": ["The learned potential PET-OMat, first guess at the structure, which DFT may not use (4 atoms): 9 s on 4 vCPUs (AMD EPYC).", "Our DFT code, r²SCAN single point, 2 runs (4 atoms, spin-polarised): 5 s (6×6×6 k-mesh) and 7 s (9×9×9 k-mesh, light settings) on 4 vCPUs (AMD EPYC).", "Our DFT code, r²SCAN relaxation (4 atoms, 9×9×9 k-mesh, spin-polarised, 5 steps): 9 s on 4 vCPUs (AMD EPYC).", "Our DFT code, r²SCAN relaxation, 5 runs (spin-polarised): from 11 s (8 atoms, 384 k-points, 5 steps) to 28 s (16 atoms, 243 k-points, 8 steps) on 16 vCPUs, summing to 86 s.", "Our DFT code, r²SCAN single point, 9 runs (spin-polarised): from 5 s (4 atoms, 9×9×9 k-mesh, light settings) to 23 s (8 atoms, 810 k-points) on 4 vCPUs (AMD EPYC), summing to 1.9 min.", "Our DFT code, r²SCAN single point, 2 runs (16 atoms, spin-polarised): 12 s (256 k-points, light settings) and 15 s (384 k-points) on 16 vCPUs (AMD EPYC).", "Our DFT code, r²SCAN single point with band energies (4 atoms, 16×16×16 k-mesh, bands at 132 k-points, spin-polarised): 15 s on 4 vCPUs (AMD EPYC).", "Our DFT code, r²SCAN single point with density of states (4 atoms, 13×13×13 k-mesh, spin-polarised): 10 s on 4 vCPUs (AMD EPYC).", "Our DFT code, r²SCAN+SOC single point with density of states (4 atoms, 13×13×13 k-mesh): 16 s on 16 vCPUs (AMD EPYC).", "Together these used 46 vCPU-minutes."]}}